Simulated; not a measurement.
{"material": "amorphous SiO₂/largely crystalline HfO₂ with an oxide layer of W, at 10.9×10¹⁴ cations/cm²", "family": "thinner and thicker dipole layers between amorphous silica and largely crystalline hafnia", "design": {"dopant": "W", "codopant": null, "share": 50, "cations": 12}, "added_cations_1e14_per_cm2": {"W": 10.88}, "method": "Learned potentials made this structure. NEP89 quenched the two films, and PET-MAD relaxed them, and then, with every mass set to 25 u, melted the middle of the stack at 5000 K, held it at 3200 K for 4.5 ps, cooled it to 1400 K in 9 ps and then to 100 K, and relaxed it. r²SCAN at 500 eV (PAW, Γ point, dipole correction) then relaxed it for up to 12 steps, towards 0.12 eV/Å. Atoms tagged 0 stayed where the potentials put them, and those tagged 2 moved as one body. The undoped stacks' and crystalline oxides' values were calculated beforehand in the DFT code, with the same PAW files. A threshold shift is the vacuum step of a blank, which is the same stack with a layer of HfO₂, less this stack's. Each film's order is measured by the strongest Bragg peak of its outermost 12 cations, which is 1 in a perfect crystal. With only that many atoms, even a glass has a sizeable peak by chance. They are mostly atoms that are held during the melt, so either film can be less ordered nearer the layer. A cell counts only if a chain of bonds to oxygen joins the silica to the hafnia. By our own rule, a bond is within 1.25 times the sum of two covalent radii, or 3.1 Å for Ag, Cd, Hg, Tl, Pb, Bi and Po. This test wasn't applied to the blank's cells, or to those of the check against measurements. The blank's layer has as many cations as this one. What HSE06 adds to the blank is taken from a blank with eight.", "check_against_measurements": "At this dose the method failed its check. With La, Al and Y, mean shifts from the blank were 0.37 V off, where predicting no shift gives 0.29, though the three came out in the measured order. From the stack with no layer, which wasn't the check's zero, they were 0.20 V off. The measured values were interpolated or scaled from other doses, and the other elements and quantities are unchecked at this one. No measured shift was compared for W.", "limits": "There is no silicon channel, gate metal or fixed charge, and the layer was put at the interface by hand. The potentials have no explicit long-range electrostatics. PET-MAD's energies favour large dipoles more than r²SCAN's do, so it probably exaggerates differences between layers. The slab's free faces can set its gap. The melt's height is fixed by an assumed volume for each oxide, which the added thickness mostly repeats.", "zero_of_the_shifts": "The blank only adds HfO₂ to HfO₂, which should shift nothing, yet its vacuum step lies 0.41 ± 0.05 V from that of the stack with no layer, for an unknown cause. So the zero of these shifts is unsure by about that much, and those from the blank were mostly more negative than the measured ones. This layer's mean shift is negative from the blank and positive from the stack with no layer, so the calculation doesn't show which way it moves a threshold.", "threshold_shift_of_all_cells_V": {"mean": -0.392, "standard_error": 0.086, "cells": 108, "mean_from_the_stack_with_no_layer": 0.01}, "r2SCAN": {"vacuum_step_hafnia_less_silica_eV": -1.597, "slab_gap_eV": 2.744, "highest_filled_state_shares": {"O": 0.96, "Si": 0.0, "Hf": 0.02, "W": 0.02}, "lowest_empty_state_shares": {"O": 0.38, "Si": 0.0, "Hf": 0.01, "W": 0.62}, "threshold_shift_V": -0.286, "largest_force_left_eV_per_angstrom": 0.459, "dopants": {"W": {"effective_coordination_number": 4.37, "oxygen_bond_angstrom": 1.826, "share_of_its_oxygens_on_Si": 0.07, "share_of_its_oxygens_on_Hf": 0.41}}, "strongest_Bragg_peak_of_the_outermost": {"Hf": 0.91, "Si": 0.56}, "fewest_bonds_to_cut_to_part_the_films": 3, "Si_O_Si_bridges": 47, "oxygens_on_one_Si": 3, "O_O_bonds": 0}, "structure_from_the_learned_potentials": {"cell_angstrom": [10.5, 10.5, 33.0], "elements": "O O O Si O O O Si Si Si O O O O Si O O O O O O O O O O Si Si O O O Si Si O Si O O Si O O O Si Si Si O Si O O Si O O O O O O O O Si O Si O O Si Si O Si O Si Si O Si O O O Hf O O Hf O O Hf O O O Hf O O Hf Hf Hf O O Hf Hf O O O Hf Hf O O O O O O O Hf O Hf Hf Hf O O O O O O O Hf O O Hf O O Hf O Hf O O O Hf Hf O Hf O O O O O O O O Hf Hf O O O O O O O O O O W O O O W O O O O W W O W O W O W O W O O O O O W O O O O O O W O W W O O O O", "tags": "100111011010110110000010100110101110001000001010011100100010110000110111221221111112122221112211212222122111121212221111221121111111212112222121111111111111111111111111111111111111111111111111", "positions_angstrom": [[7.959, 0.264, 12.113], [8.244, 7.063, 5.188], [1.873, 1.411, 7.008], [3.12, 3.932, 12.064], [0.044, 6.191, 11.676], [2.326, 6.262, 10.17], [1.326, 9.439, 7.277], [6.805, 6.435, 10.706], [9.892, 2.732, 9.598], [7.905, 9.722, 8.484], [7.26, 2.747, 12.356], [9.821, 8.393, 6.467], [7.989, 7.44, 11.246], [2.105, 2.782, 12.614], [4.308, 3.884, 6.397], [1.545, 0.31, 11.863], [5.701, 3.245, 10.198], [9.495, 9.501, 8.814], [7.973, 9.884, 5.273], [5.726, 4.216, 5.674], [7.394, 2.097, 5.541], [3.8, 10.243, 7.502], [9.959, 1.932, 12.597], [7.485, 3.846, 7.59], [7.269, 5.881, 9.253], [7.238, 3.66, 5.977], [0.405, 1.994, 6.757], [0.745, 2.499, 10.447], [6.68, 5.171, 11.701], [1.698, 5.361, 7.744], [4.991, 8.308, 12.055], [2.68, 9.256, 8.125], [3.223, 3.874, 10.443], [2.356, 9.528, 11.28], [8.68, 1.951, 10.304], [7.784, 0.582, 7.603], [1.443, 4.853, 6.213], [3.001, 4.612, 5.703], [4.658, 3.7, 12.583], [8.394, 4.509, 5.199], [8.338, 4.94, 8.448], [3.43, 1.327, 7.397], [1.965, 6.646, 8.683], [0.536, 7.417, 8.74], [7.725, 9.226, 11.605], [4.382, 4.26, 8.001], [9.413, 4.28, 9.46], [0.031, 8.687, 7.869], [7.431, 8.528, 7.445], [2.28, 9.612, 9.664], [3.941, 9.462, 11.616], [6.376, 8.956, 12.501], [0.649, 3.451, 6.12], [0.347, 5.81, 5.41], [7.29, 9.569, 9.982], [4.195, 2.248, 6.31], [9.213, 5.822, 5.725], [9.158, 5.789, 7.352], [6.078, 3.671, 11.742], [9.852, 1.128, 5.877], [6.404, 3.108, 20.831], [0.961, 1.842, 11.928], [8.248, 0.815, 6.049], [3.086, 7.684, 8.064], [8.273, 8.459, 6.03], [10.147, 2.132, 8.152], [1.672, 6.503, 11.612], [4.303, 3.349, 9.365], [3.798, 1.894, 8.869], [8.462, 1.736, 11.901], [1.757, 8.113, 11.892], [5.375, 7.245, 10.846], [9.28, 1.061, 25.536], [5.356, 9.897, 26.236], [4.172, 4.786, 22.337], [4.082, 2.755, 27.434], [5.555, 6.218, 25.924], [8.17, 10.02, 22.474], [9.574, 7.878, 24.977], [2.493, 4.59, 23.518], [3.091, 2.486, 23.244], [1.314, 4.406, 21.989], [7.008, 9.946, 19.888], [2.976, 7.78, 27.18], [3.267, 2.853, 16.918], [1.188, 4.431, 25.741], [5.449, 2.685, 25.894], [7.91, 1.018, 27.072], [0.518, 6.427, 25.724], [1.693, 1.079, 15.442], [8.353, 2.282, 22.836], [8.451, 8.947, 20.789], [2.736, 4.434, 27.043], [3.536, 9.735, 27.629], [8.975, 3.788, 25.29], [7.368, 6.786, 24.929], [0.117, 2.629, 26.001], [1.752, 0.966, 22.919], [6.155, 8.166, 26.725], [7.004, 6.005, 27.421], [3.942, 4.338, 25.398], [6.47, 4.403, 25.517], [5.4, 3.808, 18.562], [8.87, 9.539, 27.034], [1.281, 8.376, 26.271], [10.196, 3.334, 22.099], [7.28, 7.534, 21.689], [6.883, 0.669, 23.29], [7.625, 3.856, 23.749], [8.131, 7.64, 26.595], [1.392, 1.964, 18.287], [9.278, 2.688, 27.553], [0.581, 9.88, 23.538], [1.605, 2.764, 27.606], [1.706, 6.189, 27.485], [1.26, 0.772, 26.065], [4.959, 8.646, 21.734], [8.418, 6.775, 23.185], [1.994, 9.871, 18.236], [6.882, 5.289, 22.659], [10.367, 9.868, 25.472], [4.009, 7.808, 25.522], [2.161, 10.228, 21.206], [4.645, 2.81, 22.041], [6.293, 0.075, 27.811], [5.51, 6.436, 21.67], [9.776, 7.747, 22.135], [3.239, 10.068, 23.633], [9.327, 4.995, 23.136], [1.066, 8.488, 21.798], [5.171, 10.183, 20.171], [0.666, 1.728, 21.317], [8.042, 4.331, 26.919], [4.733, 1.21, 18.854], [6.573, 0.956, 25.507], [1.569, 6.24, 24.09], [0.292, 7.578, 16.689], [6.803, 2.77, 27.402], [9.434, 6.064, 26.931], [3.959, 0.958, 25.558], [4.161, 6.046, 27.443], [0.923, 0.491, 19.657], [2.835, 1.154, 27.204], [0.541, 2.455, 23.859], [0.21, 6.934, 14.198], [9.18, 8.828, 12.658], [7.936, 3.151, 18.179], [5.902, 2.654, 23.761], [3.477, 2.55, 20.454], [4.134, 0.121, 16.598], [5.794, 9.54, 24.179], [2.708, 7.19, 17.919], [8.103, 8.094, 16.042], [1.415, 2.393, 16.465], [2.825, 8.58, 15.497], [6.628, 5.713, 19.967], [9.958, 2.238, 16.484], [8.75, 1.532, 17.685], [0.822, 5.348, 17.758], [7.226, 5.579, 17.284], [4.284, 7.566, 13.338], [2.478, 5.394, 12.5], [3.973, 7.15, 15.134], [2.539, 6.184, 19.323], [1.311, 6.96, 20.389], [3.955, 2.844, 18.645], [7.204, 3.811, 15.228], [3.432, 9.244, 17.277], [8.882, 4.065, 20.519], [0.636, 5.714, 16.072], [8.719, 7.975, 18.839], [9.306, 8.473, 17.229], [7.373, 0.7, 17.127], [4.44, 8.976, 18.815], [5.555, 5.998, 15.038], [5.092, 6.855, 23.666], [4.84, 7.823, 16.56], [7.3, 4.102, 19.67], [4.028, 6.519, 20.218], [10.397, 9.419, 20.347], [9.413, 5.382, 15.825], [2.588, 6.02, 15.452], [2.761, 7.746, 22.647], [8.133, 6.267, 13.784], [9.476, 7.078, 12.95], [1.156, 3.955, 15.472], [7.293, 5.474, 15.556], [4.192, 8.557, 23.431], [2.771, 4.411, 19.021], [5.419, 0.841, 21.923], [9.773, 10.206, 17.263], [9.39, 1.138, 19.335]]}, "structure_after_r2SCAN": {"cell_angstrom": [10.5, 10.5, 33.0], "elements": "O O O Si O O O Si Si Si O O O O Si O O O O O O O O O O Si Si O O O Si Si O Si O O Si O O O Si Si Si O Si O O Si O O O O O O O O Si O Si O O Si Si O Si O Si Si O Si O O O Hf O O Hf O O Hf O O O Hf O O Hf Hf Hf O O Hf Hf O O O Hf Hf O O O O O O O Hf O Hf Hf Hf O O O O O O O Hf O O Hf O O Hf O Hf O O O Hf Hf O Hf O O O O O O O O Hf Hf O O O O O O O O O O W O O O W O O O O W W O W O W O W O W O O O O O W O O O O O O W O W W O O O O", "tags": "100111011010110110000010100110101110001000001010011100100010110000110111221221111112122221112211212222122111121212221111221121111111212112222121111111111111111111111111111111111111111111111111", "positions_angstrom": [[7.929, 0.322, 12.126], [8.244, 7.063, 5.188], [1.873, 1.411, 7.008], [3.15, 3.955, 12.064], [0.09, 6.177, 11.617], [2.368, 6.264, 10.157], [1.326, 9.439, 7.277], [6.833, 6.456, 10.69], [9.904, 2.739, 9.595], [7.905, 9.722, 8.484], [7.298, 2.809, 12.359], [9.821, 8.393, 6.467], [8.025, 7.452, 11.222], [2.122, 2.814, 12.607], [4.308, 3.884, 6.397], [1.582, 0.332, 11.862], [5.717, 3.258, 10.196], [9.495, 9.501, 8.814], [7.973, 9.884, 5.273], [5.726, 4.216, 5.674], [7.394, 2.097, 5.541], [3.8, 10.243, 7.502], [9.986, 1.948, 12.599], [7.485, 3.846, 7.59], [7.278, 5.894, 9.241], [7.238, 3.66, 5.977], [0.405, 1.994, 6.757], [0.76, 2.511, 10.443], [6.69, 5.204, 11.692], [1.698, 5.361, 7.744], [5.047, 8.345, 12.019], [2.68, 9.256, 8.125], [3.242, 3.883, 10.445], [2.385, 9.549, 11.273], [8.702, 1.955, 10.312], [7.784, 0.582, 7.603], [1.443, 4.853, 6.213], [3.001, 4.612, 5.703], [4.686, 3.728, 12.585], [8.394, 4.509, 5.199], [8.338, 4.94, 8.448], [3.43, 1.327, 7.397], [1.965, 6.646, 8.683], [0.536, 7.417, 8.74], [7.759, 9.286, 11.587], [4.382, 4.26, 8.001], [9.412, 4.284, 9.463], [0.031, 8.687, 7.869], [7.431, 8.528, 7.445], [2.29, 9.625, 9.663], [3.974, 9.484, 11.607], [6.432, 8.966, 12.498], [0.649, 3.451, 6.12], [0.347, 5.81, 5.41], [7.296, 9.599, 9.983], [4.195, 2.248, 6.31], [9.213, 5.822, 5.725], [9.158, 5.789, 7.352], [6.098, 3.7, 11.735], [9.852, 1.128, 5.877], [6.577, 3.938, 20.509], [0.987, 1.862, 11.923], [8.248, 0.815, 6.049], [3.086, 7.684, 8.064], [8.273, 8.459, 6.03], [10.147, 2.132, 8.152], [1.72, 6.51, 11.595], [4.315, 3.347, 9.364], [3.798, 1.894, 8.869], [8.482, 1.775, 11.911], [1.79, 8.124, 11.871], [5.414, 7.287, 10.812], [9.51, 1.876, 25.256], [5.587, 10.713, 25.956], [4.316, 5.555, 22.103], [4.313, 3.57, 27.154], [5.786, 7.034, 25.644], [8.378, 10.903, 22.058], [9.804, 8.713, 24.731], [2.57, 5.274, 23.212], [3.326, 3.21, 22.95], [1.53, 5.09, 21.586], [7.11, 10.496, 19.517], [3.206, 8.596, 26.9], [3.319, 3.408, 16.655], [1.418, 5.246, 25.461], [5.68, 3.5, 25.614], [8.14, 1.834, 26.792], [0.749, 7.243, 25.444], [1.789, 1.52, 15.293], [8.572, 3.089, 22.528], [8.687, 9.738, 20.479], [2.966, 5.249, 26.763], [3.767, 10.551, 27.349], [9.214, 4.612, 25.007], [7.628, 7.561, 24.668], [0.348, 3.445, 25.721], [1.957, 1.748, 22.613], [6.386, 8.982, 26.445], [7.235, 6.821, 27.141], [4.172, 5.154, 25.118], [6.701, 5.219, 25.237], [5.507, 4.464, 18.216], [9.1, 10.355, 26.754], [1.512, 9.191, 25.991], [10.346, 4.107, 21.706], [7.499, 8.326, 21.405], [7.089, 1.477, 22.979], [7.85, 4.646, 23.472], [8.361, 8.455, 26.315], [1.495, 2.606, 18.124], [9.509, 3.504, 27.273], [0.794, 10.684, 23.282], [1.835, 3.579, 27.326], [1.937, 7.005, 27.205], [1.49, 1.588, 25.785], [5.183, 9.419, 21.484], [8.597, 7.539, 22.893], [1.982, 10.493, 17.87], [7.06, 6.061, 22.408], [10.598, 10.684, 25.192], [4.24, 8.624, 25.242], [2.389, 10.949, 20.969], [4.868, 3.619, 21.74], [6.524, 0.891, 27.531], [5.706, 7.206, 21.417], [9.95, 8.572, 21.966], [3.436, 10.817, 23.393], [9.513, 5.746, 22.773], [1.285, 9.159, 21.669], [5.336, 10.898, 19.927], [0.733, 2.393, 21.036], [8.272, 5.147, 26.639], [4.88, 1.873, 18.538], [6.803, 1.772, 25.227], [1.604, 6.984, 23.687], [0.415, 8.026, 16.399], [7.034, 3.586, 27.122], [9.665, 6.88, 26.651], [4.19, 1.774, 25.278], [4.391, 6.862, 27.163], [1.11, 1.089, 19.447], [3.066, 1.97, 26.924], [0.812, 3.353, 23.548], [0.315, 7.098, 14.066], [9.255, 8.912, 12.509], [8.019, 3.382, 18.129], [6.13, 3.433, 23.466], [3.68, 3.214, 20.202], [4.227, 0.633, 16.335], [6.04, 10.353, 23.889], [2.675, 7.852, 17.826], [8.116, 8.062, 15.851], [1.478, 2.864, 16.266], [3.004, 8.985, 15.273], [6.74, 6.453, 19.767], [10.037, 2.675, 16.3], [8.739, 1.894, 17.38], [0.907, 5.833, 17.684], [7.568, 5.799, 17.442], [4.388, 7.601, 13.328], [2.527, 5.425, 12.502], [4.113, 7.52, 15.174], [2.661, 6.82, 19.224], [1.463, 7.537, 20.352], [4.078, 3.485, 18.362], [7.372, 4.178, 15.27], [3.487, 9.807, 17.078], [9.078, 4.87, 20.092], [0.762, 6.115, 15.989], [8.952, 8.595, 18.574], [9.348, 8.823, 16.863], [7.319, 1.214, 16.731], [4.397, 9.697, 18.672], [5.775, 6.388, 15.236], [5.376, 7.659, 23.439], [4.918, 8.306, 16.575], [7.467, 4.89, 19.274], [4.18, 7.255, 19.998], [10.72, 9.946, 20.126], [9.54, 5.726, 15.819], [2.774, 6.38, 15.566], [3.061, 8.445, 22.414], [8.247, 6.343, 13.718], [9.55, 7.16, 12.835], [1.238, 4.41, 15.25], [7.488, 5.826, 15.634], [4.43, 9.334, 23.192], [2.961, 5.082, 18.787], [5.658, 1.631, 21.601], [9.553, 10.538, 16.516], [9.509, 1.211, 18.908]]}, "notes_on_the_results": {"note": "This is one small cell. Its step scatters from cell to cell by 0.6 to 1.2 V, depending on the layer, so only the mean of many is a prediction. A state's shares are as the DFT code divides it among the atoms, and another division would give other shares. In 25 of the 108 cells in the mean, cutting 3 bonds or fewer would part the two films. The other 83 have a mean shift of −0.36 ± 0.10 V."}, "run_times": ["melt and quench of 2 cells with the learned potential PET-MAD, 64 runs (192 atoms): 2,823 to 6,207 s each on 4 vCPUs (AMD EPYC, Intel Xeon).", "r²SCAN relaxation, 128 runs (192 atoms): 179 to 1,510 s each on 16 vCPUs (AMD EPYC, Intel Xeon).", "HSE06 single point, 4 runs (192 atoms): 663 to 1,367 s each on 16 vCPUs (AMD EPYC, Intel Xeon)."]}